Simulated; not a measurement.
{"formula": "ZnIn2TeSe3", "space_group": "P1", "property": "large polarons", "method": {"name": "r²SCAN+rVV10, by Fröhlich's model and Feynman's solution of it, from the band masses, the Born charges and the vibrations at Γ, with the response to a field in r²SCAN", "program": "dft", "known_error": "In our tests on six simple semiconductors and halides, the electrons' coupling lay within 20% of the value that follows from measurements in five (listed by Devreese, arXiv:cond-mat/0004497) and was half of it in CuCl (whose measured phonon we took from memory), and holes, edges of d or f bands and compounds of Pb, Bi or Po weren't tested."}, "notes": ["Spin–orbit coupling is left out. Where an edge is made of the levels of In or Te or Se, other than s levels, it can change that carrier's mass severalfold, and the other values change with the mass.", "Masses are in electron masses, at the polar phonons' energy from each band edge, and α is the Fröhlich coupling. The model leaves out short-range forces, which can trap a carrier whatever its α.", "The remaining notes are on the crystal's structure and ground state.", "The gap in r²SCAN+rVV10 is typically 20 to 30% too narrow, by our tests."], "caution": "Some of these results are doubtful; see the notes after them.", "values": {"electron_frohlich_coupling": 0.373, "electron_polaron_binding_meV": 9.0, "electron_polaron_mass_m_e": 0.15, "hole_frohlich_coupling": 0.7, "hole_polaron_binding_meV": 17, "hole_polaron_mass_m_e": 0.39, "mean_longitudinal_polar_phonon_meV": 24}, "structure": {"cell": {"a": 5.817, "b": 5.836, "c": 7.105, "alpha": 113.3, "beta": 113.18, "gamma": 90.82}, "sites": [["Zn", "1a", 0, 0, 0], ["In", "1a", 0.2588, 0.7745, 0.5139], ["In", "1a", 0.4881, 0.5154, 0.0026], ["Te", "1a", 0.8619, 0.3536, 0.2822], ["Se", "1a", 0.0892, 0.1414, 0.7466], ["Se", "1a", 0.385, 0.9214, 0.26], ["Se", "1a", 0.6464, 0.6243, 0.7455]], "relaxed_in": "r²SCAN+rVV10", "starting_structure": "a calculated one from the Open Quantum Materials Database"}, "ground_state": {"method": "r²SCAN+rVV10", "program": "dft", "energy_above_hull_meV_per_atom": 9, "magnetic_order": "none"}, "notes_on_the_results": {"notes": ["ε∞ is 7.39 and ε₀ is 10.7, and 1/ε∞ − 1/ε₀, as a mean over directions, is 0.0416. The longitudinal polar modes that screen most lie between 12 and 28 meV.", "Electrons, at Γ: the conductivity mass is 0.14, and α uses ⟨√m⟩² = 0.14. Summed over the polar modes, α is 0.37, and with a mean phonon of 24 meV the length √(ħ/2mω) is 33.8 Å. The polaron is bound by 9.0 meV, and its mass is 0.15.", "Holes, at Γ: the conductivity mass is 0.33, and α uses ⟨√m⟩² = 0.47. Summed over the polar modes, α is 0.70, and with a mean phonon of 24 meV the length √(ħ/2mω) is 18.5 Å. The polaron is bound by 16.9 meV, and its mass is 0.39. With the band's anisotropy, the coupling adds to the polaron's mass, to first order, as α = 1.07 would in a round band. By direction and band, the masses run from about 0.10 to 2.3 or more, so one mass stands for them only roughly.", "Each band within 0.12 eV of an edge is calculated out to 0.4 Å⁻¹ from it, and interpolated smoothly between the calculated directions. The conductivity mass is from the carriers' mean squared speed in those bands, by Boltzmann's weights. Their kT is set to two fifths of the phonons' energy, so that a parabolic band's current would be carried at that energy.", "For the coupling and the range of masses, a band is taken as a parabola in each direction, which understates α and the polaron's mass where it flattens further out. Where it doesn't reach the phonons' energy, the parabola is fitted where it comes nearest to that, and is rough. In the coupling, a split-off band counts by its Boltzmann factor at 300 K, or is left out if it's over 0.04 eV away and flat in some direction. A polaron's mass is the conductivity mass times the factor that Feynman's whole solution gives for the ellipsoid that best fits its band.", "With so narrow a calculated gap, ε∞ and a light band's mass can be far off, and the polarons' values with them."]}, "run_times": {"this_property": ["r²SCAN+rVV10 finite-difference Γ-point phonons with their ground state (7 atoms, 150 k-points): 2.3 min on 16 vCPUs (AMD EPYC).", "r²SCAN DFPT permittivity and Born charges with their ground state (7 atoms, 150 k-points, 648-point k-mesh for the density and further k-points of its own for the field's response): 4.0 min on 16 vCPUs (AMD EPYC).", "r²SCAN+rVV10 single point with band energies (7 atoms, 4×4×4 k-mesh, bands at 189 k-points): 12 s on 16 vCPUs (AMD EPYC).", "r²SCAN+rVV10 single point with band energies (7 atoms, 4×4×4 k-mesh, bands at 190 k-points): 33 s on 4 vCPUs (Intel Xeon).", "Together these used 1.8 vCPU-hours."]}}